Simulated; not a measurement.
{"formula": "CaGaSb", "space_group": "Pnma", "property": "band gap", "method": {"name": "HSE06, without phonons or spin–orbit coupling, but for the values that name the coupling", "program": "dft", "known_error": "In our tests on 27 semiconductors to which it gave under 1 eV, HSE06 missed the measured gap by 0.2 eV on average."}, "notes": ["HSE06's band edges were sought on its k-mesh, at points where the ground state's bands lie at or near their edges, and where its own levels pointed to a narrower gap. So a place that symmetry doesn't fix is usually taken from those bands, and is only rough.", "The change that spin–orbit coupling makes to the gap is from HSE06 made self-consistent with it.", "Coordinates of k are in the reciprocal axes of the conventional cell."], "caution": "The crystal's structure or ground state is in some doubt; see the notes after the results.", "structure": {"cell": {"a": 11.634, "b": 4.244, "c": 6.723}, "sites": [["Ca", "4c", 0.0723, 0.25, 0.254], ["Ga", "4c", 0.1296, 0.25, 0.705], ["Sb", "4c", 0.3213, 0.25, 0.4513]], "relaxed_in": "r²SCAN+rVV10", "starting_structure": "a calculated one from the Alexandria database"}, "values": {"band_gap_eV": 0.42, "gap_type": "indirect", "valence_top_at": "near k = (0, 0.06, 0.25)", "conduction_bottom_at": "near k = (0, 0.49, 0.16)", "least_direct_gap_eV": 0.8, "least_direct_gap_at": "near k = (0, 0, 0.28)", "band_gap_with_spin_orbit_eV": 0.4, "least_direct_gap_with_spin_orbit_eV": 0.78}, "ground_state": {"method": "r²SCAN+rVV10", "program": "dft", "energy_above_hull_meV_per_atom": 124, "band_gap_eV": 0.32, "band_gap_with_spin_orbit_eV": 0.3, "magnetic_order": "none"}, "notes_on_the_results": {"notes": ["The remaining notes are on the crystal's structure and ground state.", "The crystal lies 124 meV per atom above another structure of this formula, one from Alexandria in space group Cmcm."]}, "run_times": {"this_property": ["HSE06 single point with band energies, 2 runs (12 atoms): 25 s (48 k-points, bands at 5 k-points) and 37 s (18 k-points, bands at 3 k-points) on 16 vCPUs.", "HSE06+SOC single point with band energies (12 atoms, 18 k-points, bands at 3 k-points): 85 s on 32 vCPUs (Intel Xeon).", "Together these used 62 vCPU-minutes."]}}